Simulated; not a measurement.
{"formula": "B0.967Ru0.033As", "space_group": "F-43m", "property": "random alloy", "of": {"alloy": "B1-xRuxAs", "x": 0.033}, "method": {"name": "r²SCAN on a special quasirandom cell of 60 atoms, at 0 K and without the entropy of mixing; the gap is HSE06's without spin–orbit coupling, from that cell's highest filled level to its lowest empty one", "program": "The DFT code, and icet 4.0 for the arrangement", "known_error": "We have no test on such magnets, and in our tests on 44 magnetic insulators of 3d metals HSE06 missed the measured gap by 0.7 eV on average."}, "notes": ["The gap is that of one small arrangement, whose outermost levels may lie on a few atoms, so it can differ in a larger cell.", "In our tests two codes' mixing energies differed by up to 1.3 meV per atom, which here would be 0.08 eV in the interaction parameter.", "Without a U, r²SCAN's gap in a compound with moments on an open d shell can be several times too narrow, or missing.", "HSE06 can hold up the moments of an open d shell, and open a false gap in a compound that is really a metal, or make a real gap far too wide.", "Spin–orbit coupling is left out, though it is strong on Ru, and can change or remove the moments, and with them the order and any gap.", "The cell holds a single Ru atom, so it shows an isolated impurity and no clusters.", "The distances are means over each shared site's 4 nearest atoms."], "caution": "Some of these results are doubtful; see the notes after them.", "values": {"band_gap_eV": 0.75, "mixing_energy_meV_per_atom": 39.4, "interaction_parameter_eV_per_shared_site": 2.443, "formation_energy_eV_per_atom": -0.059, "net_spin_moment_μB_per_atom": 0.02, "mean_sizes_of_spin_moments_in_atomic_spheres_μB": {"Ru": 0.3}, "density_g_per_cm3": 5.29, "volume_Å3_per_atom": 13.92, "volume_above_vegards_law_percent": 0.3, "mean_nearest_neighbour_distances_Å": {"B–As": 2.08, "Ru–As": 2.3}}, "structure": {"cell": {"a": 4.811}, "sites": [[{"B": 0.967, "Ru": 0.033}, "4a", 0, 0, 0], ["As", "4c", 0.25, 0.25, 0.25]], "relaxed_in": "r²SCAN", "starting_structure": "one between the relaxed BAs and RuAs, both begun in the structure of BAs, which is a measured one from the Crystallography Open Database"}, "ground_state": {"method": "r²SCAN", "program": "dft", "energy_above_hull_meV_per_atom": 82}, "notes_on_the_results": {"notes": ["By a learned potential, RuAs would distort in this structure and gain 176 meV per atom. Its energy and volume leave that out, while the alloy's cell was free to distort, so the mixing energy may be too low, and the departure from Vegard's law may be the distortion's.", "Among measured and predicted phases the hull is of B6As (R-3m), As and RuAs2 (Pnnm), and lies 43 meV per atom below the end members in this structure, from which the mixing energy is taken.", "Neither end member was found to have moments, and the cell was started with parallel spins on Ru. Another cell, which was started without spin, gave a mixing energy of 41.0 meV per atom, at x = 0.0333. No other start was tried, so a lower state may exist.", "The structure is the supercell's average, in BAs's symmetry, and the atoms lie up to 0.29 Å from its sites. A learned potential took the relaxation's first steps, and DFT finished it.", "The formation energy is relative to α-rhombohedral B, hcp Ru and black As (not its usual form)."]}, "run_times": {"this_property": ["r²SCAN single point, 2 runs (2 atoms): 2 s (7×7×7 k-mesh, spin-polarised) and 3 s (11×11×11 k-mesh) on 4 vCPUs (AMD EPYC).", "r²SCAN relaxation (2 atoms, 7×7×7 k-mesh, 4 steps): 3 s on 4 vCPUs (Intel Xeon 6975P-C).", "r²SCAN single point with band energies, 2 runs (2 atoms, 7×7×7 k-mesh): 2 s (bands at 8 k-points) and 5 s (bands at 73 k-points) on 4 vCPUs (AMD EPYC).", "The learned potential PET-MAD, first guess at the structure, which DFT may not use (2 atoms): 17 s on 4 vCPUs (AMD EPYC).", "r²SCAN single point, 10 runs: from 4 s (2 atoms, 5×5×5 k-mesh, spin-polarised) to 84 s (2 atoms, 6,300 k-points) on 4 vCPUs (Intel Xeon), summing to 2.5 min.", "r²SCAN single point, 3 runs: from 35 s (2 atoms, 6,300 k-points) to 5.3 min (60 atoms, 210 k-points, spin-polarised) on 16 vCPUs, summing to 7.8 min.", "r²SCAN relaxation, 5 runs (2 atoms): from 6 s (1,024 k-points, 2 steps) to 21 s (17×17×17 k-mesh, 4 steps) on 4 vCPUs (Intel Xeon), summing to 53 s.", "r²SCAN relaxation, 2 runs (60 atoms, 60 k-points): 5.7 min (5 steps) and 18 min (spin-polarised, 6 steps) on 16 vCPUs (Intel Xeon).", "r²SCAN single point with band energies (2 atoms, 10×10×10 k-mesh, bands at 177 k-points): 11 s on 4 vCPUs (Intel Xeon).", "r²SCAN single point with band energies, 3 runs (60 atoms, 210 k-points, spin-polarised): from 8.3 min (bands at 94 k-points) to 23 min (bands at 133 k-points) on 16 vCPUs, summing to 45 min.", "The learned potential PET-OMat, relaxations of the shaken end members, with the choice of their supercell (60 atoms): 68 s on 4 vCPUs (Intel Xeon).", "icet and the learned potential PET-OMat, search for a special quasirandom structure, and its relaxation to start DFT from (60 atoms): 30 s on 4 vCPUs (AMD EPYC).", "r²SCAN relaxation, unconverged, 2 runs (60 atoms, 60 k-points, 6 steps): 8.9 min and 15 min (spin-polarised) on 16 vCPUs (Intel Xeon).", "HSE06 single point with band energies (60 atoms, 8 k-points, bands at 3 k-points, spin-polarised): 4.5 min on 32 vCPUs (Intel Xeon).", "Together these used 30 vCPU-hours.", "Its runs, timed or not, include those on its pure end members."]}}